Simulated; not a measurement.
{"formula": "Hf3Zr3NiBi2", "space_group": "P-62m", "property": "orbital make-up of the electronic states", "method": {"name": "r²SCAN, with Löwdin's projections of the states", "program": "our DFT code", "known_error": "In our tests on 61 crystals, our DFT code and VASP agreed within 0.05 eV on a centre and 1 point on a share nine times in ten, but another choice of orbitals often changes a share by 10 to 60% of itself, and typically moves a centre by 0.1 eV, or by 0.3 for an early metal's d and 0.7 for a metal's p."}, "notes": ["Our DFT code projects the states on free atoms' orbitals, made orthogonal by Löwdin's method, and our own script averages over energy, so counts and shares are approximate.", "A shell's centre is the mean energy of the middle 80% of its filled states, over all its element's atoms, and its marks are the means around their 10% and 90% points. Its count includes its share of the bonds, so a formally empty shell has one too.", "Energies are from the Fermi level, and states are counted down to −12 eV, or −17 for Hf 5d, Zr 4d, Bi 6s and Bi 6p. A shell may have gaps between its marks, so its centre is a mean and needn't be a level. Weight in a distant band can pull a mark far out, and the centre too.", "Densities of states are of both spins, and are converged to about 5%, except beside narrow peaks and in dips. Those at the Fermi level are averaged over about 0.1 eV, so beside a steep edge they take in its tail.", "The rest of the states lies in shells that aren't named, such as most elements' outer s, or in no orbital, as between the atoms. Most metals' empty p shells aren't projected on, so their neighbours' counts and shares take in part of that weight.", "These states are calculated without spin–orbit coupling, which would split Bi 6p and Hf 5d."], "values": {"filled_shells": {"Hf 5d": {"electrons_per_atom": 3.1, "centre_eV": -1.79, "lower_mark_eV": -4.1, "upper_mark_eV": -0.4}, "Zr 4d": {"electrons_per_atom": 3.2, "centre_eV": -1.69, "lower_mark_eV": -4.8, "upper_mark_eV": -0.3}, "Ni 3d": {"electrons_per_atom": 8.7, "centre_eV": -2.61, "lower_mark_eV": -3.1, "upper_mark_eV": -1.3}, "Bi 6s": {"electrons_per_atom": 1.5, "centre_eV": -11.87, "lower_mark_eV": -12.5, "upper_mark_eV": -9.7}, "Bi 6p": {"electrons_per_atom": 3.6, "centre_eV": -3.62, "lower_mark_eV": -5.2, "upper_mark_eV": -1.5}}, "states_at_the_fermi_level_per_eV_per_atom": 0.63, "mean_states_per_eV_per_atom_in_ranges_from_the_fermi_level": {"−1.5 to 0 eV": 0.98, "−0.3 to 0 eV": 0.66, "0 to 0.3 eV": 0.58, "0 to 1.5 eV": 0.73}, "shares_at_the_fermi_level_percent": {"Zr 4d": 46, "Hf 5d": 37, "Ni 3d": 8, "Bi 6p": 2, "the rest": 7}, "states_at_the_fermi_level_per_eV_per_atom_of_its_element": {"Hf 5d": 0.7, "Zr 4d": 0.87, "Ni 3d": 0.44, "Bi 6s": 0.005, "Bi 6p": 0.048}}, "structure": {"cell": {"a": 7.815, "c": 3.699}, "sites": [["Hf", "3f", 0.2327, 0, 0], ["Zr", "3g", 0.6058, 0, 0.5], ["Ni", "1b", 0, 0, 0.5], ["Bi", "2c", "1/3", "2/3", 0]], "relaxed_in": "r²SCAN", "starting_structure": "a calculated one from the Open Quantum Materials Database"}, "ground_state": {"method": "r²SCAN", "program": "our DFT code", "energy_above_hull_meV_per_atom": 0, "magnetic_order": "none"}, "notes_on_the_results": {"notes": ["Within 1.5 eV of the Fermi level the density of states, per eV and atom and averaged over about 0.1 eV, is highest (1.61) at −0.60 eV. It stays above half of that from −0.93 to −0.38 eV. Within 1.5 eV of the Fermi level it is lowest (0.49) at +0.40 eV."]}, "run_times": {"this_property": ["Our DFT code, r²SCAN single point with density of states (9 atoms, 360 k-points, 1,800-point k-mesh for the density of states): 37 s on 16 vCPUs (AMD EPYC)."]}}